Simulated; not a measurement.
{"material": "amorphous SiO₂/largely crystalline HfO₂ with an oxide layer of Sn, at 10.9×10¹⁴ cations/cm²", "family": "thinner and thicker dipole layers between amorphous silica and largely crystalline hafnia", "design": {"dopant": "Sn", "codopant": null, "share": 50, "cations": 12}, "added_cations_1e14_per_cm2": {"Sn": 10.88}, "method": "Learned potentials made this structure. NEP89 quenched the two films, and PET-MAD relaxed them, and then, with every mass set to 25 u, melted the middle of the stack at 5000 K, held it at 3200 K for 4.5 ps, cooled it to 1400 K in 9 ps and then to 100 K, and relaxed it. r²SCAN at 500 eV (PAW, Γ point, dipole correction) then relaxed it for up to 12 steps, towards 0.12 eV/Å. Atoms tagged 0 stayed where the potentials put them, and those tagged 2 moved as one body. The undoped stacks' and crystalline oxides' values were calculated beforehand in the DFT code, with the same PAW files. A threshold shift is the vacuum step of a blank, which is the same stack with a layer of HfO₂, less this stack's. The blank's layer has as many cations as this one. What HSE06 adds to the blank is taken from a blank with eight. No cell was tested for whether bonds still join the silica to the hafnia.", "check_against_measurements": "At this dose the method failed its check. With La, Al and Y, mean shifts from the blank were 0.37 V off, where predicting no shift gives 0.29, though the three came out in the measured order. From the stack with no layer, which wasn't the check's zero, they were 0.20 V off. The measured values were interpolated or scaled from other doses, and the other elements and quantities are unchecked at this one. No measured shift was compared for Sn.", "limits": "There is no silicon channel, gate metal or fixed charge, and the layer was put at the interface by hand. The potentials have no explicit long-range electrostatics. PET-MAD's energies favour large dipoles more than r²SCAN's do, so it probably exaggerates differences between layers. The slab's free faces can set its gap. The melt's height is fixed by an assumed volume for each oxide, which the added thickness mostly repeats.", "note": "This is one small glass. Its step scatters from glass to glass by 0.6 to 1.2 V, depending on the layer, so only the mean of many is a prediction. A state's shares are as the DFT code divides it among the atoms, and another division would give other shares.", "zero_of_the_shifts": "The blank only adds HfO₂ to HfO₂, which should shift nothing, yet its vacuum step lies 0.41 ± 0.05 V from that of the stack with no layer, for an unknown cause. So the zero of these shifts is unsure by about that much, and those from the blank were mostly more negative than the measured ones.", "threshold_shift_of_all_cells_V": {"mean": 0.073, "standard_error": 0.07, "cells": 122, "mean_from_the_stack_with_no_layer": 0.473}, "r2SCAN": {"vacuum_step_hafnia_less_silica_eV": -2.549, "slab_gap_eV": 2.966, "highest_filled_state_shares": {"O": 0.96, "Si": 0.01, "Hf": 0.01, "Sn": 0.02}, "lowest_empty_state_shares": {"O": 0.61, "Si": 0.02, "Hf": 0.04, "Sn": 0.33}, "threshold_shift_V": 0.666, "largest_force_left_eV_per_angstrom": 0.093, "dopants": {"Sn": {"effective_coordination_number": 5.11, "oxygen_bond_angstrom": 2.03, "share_of_its_oxygens_on_Si": 0.31, "share_of_its_oxygens_on_Hf": 0.44}}, "Si_O_Si_bridges": 42, "oxygens_on_one_Si": 12, "O_O_bonds": 0}, "structure_from_the_learned_potentials": {"cell_angstrom": [10.5, 10.5, 31.0], "elements": "O O O Si O O O Si Si Si O O O O Si O O O O O O O O O O Si Si O O O Si Si O Si O O Si O O O Si Si Si O Si O O Si O O O O O O O O Si O Si O O Si Si O Si O Si Si O Si O O O Hf O O Hf O O Hf O O O Hf O O Hf Hf Hf O O Hf Hf O O O Hf Hf O O O O O O O Hf O Hf Hf Hf O O O O O O O Hf O O Hf O O Hf O Hf O O O Hf Hf O Hf O O O O O O O O Hf Hf O Sn Sn O O O O Sn Sn O O O Sn O O O Sn Sn O O Sn O O O O O Sn O O O O Sn O O Sn O Sn", "tags": "100111011010110110000010100110101110001000001010011100100010110000110111221221111112122221112211212222122111121212221111221121111111212112222121111111111111111111111111111111111111", "positions_angstrom": [[8.319, 0.64, 13.25], [8.244, 7.063, 5.259], [1.873, 1.411, 7.078], [2.427, 5.221, 11.444], [7.447, 2.938, 12.281], [2.304, 6.299, 10.26], [1.326, 9.439, 7.347], [6.828, 6.509, 10.746], [9.908, 2.631, 9.722], [7.905, 9.722, 8.555], [10.094, 2.438, 12.758], [9.821, 8.393, 6.537], [7.822, 7.684, 11.347], [0.951, 4.907, 12.091], [4.308, 3.884, 6.468], [4.152, 7.856, 20.193], [5.684, 3.3, 10.233], [9.495, 9.501, 8.884], [7.973, 9.884, 5.344], [5.726, 4.216, 5.744], [7.394, 2.097, 5.612], [3.8, 10.243, 7.573], [3.789, 0.365, 11.923], [7.485, 3.846, 7.661], [7.366, 5.908, 9.35], [7.238, 3.66, 6.048], [0.405, 1.994, 6.828], [0.84, 2.624, 10.5], [6.421, 10.216, 15.006], [1.698, 5.361, 7.814], [8.002, 10.375, 14.662], [2.68, 9.256, 8.195], [3.23, 4.019, 10.614], [2.543, 9.996, 11.345], [8.95, 1.63, 10.636], [7.784, 0.582, 7.674], [1.443, 4.853, 6.284], [3.001, 4.612, 5.773], [6.502, 5.303, 11.753], [8.394, 4.509, 5.269], [8.338, 4.94, 8.519], [3.43, 1.327, 7.468], [1.965, 6.646, 8.754], [0.536, 7.417, 8.81], [6.618, 8.816, 11.099], [4.382, 4.26, 8.071], [9.258, 4.118, 9.591], [0.031, 8.687, 7.94], [7.431, 8.528, 7.516], [2.468, 9.78, 9.729], [2.52, 8.537, 11.978], [6.234, 9.663, 12.372], [0.649, 3.451, 6.191], [0.347, 5.81, 5.48], [7.011, 9.808, 9.872], [4.195, 2.248, 6.38], [9.213, 5.822, 5.796], [9.158, 5.789, 7.422], [6.125, 3.73, 11.746], [9.852, 1.128, 5.948], [3.238, 5.839, 12.738], [1.045, 1.967, 11.976], [8.248, 0.815, 6.12], [3.086, 7.684, 8.135], [8.273, 8.459, 6.101], [10.147, 2.132, 8.223], [0.004, 8.973, 15.143], [4.235, 3.387, 9.478], [3.798, 1.894, 8.94], [8.614, 1.855, 12.224], [1.218, 0.391, 11.795], [5.595, 7.604, 10.568], [9.259, 0.998, 23.465], [5.335, 9.834, 24.166], [6.726, 7.592, 19.638], [4.061, 2.692, 25.363], [5.534, 6.155, 23.853], [0.031, 1.021, 20.725], [9.594, 7.8, 22.957], [2.347, 4.287, 21.643], [1.238, 6.042, 17.608], [9.551, 7.935, 19.73], [5.77, 9.333, 17.878], [2.955, 7.717, 25.11], [1.044, 9.46, 21.771], [1.167, 4.368, 23.67], [5.428, 2.622, 23.823], [7.889, 0.955, 25.001], [0.497, 6.364, 23.653], [3.491, 9.838, 21.509], [1.888, 2.236, 19.356], [7.421, 1.001, 21.414], [2.715, 4.371, 24.972], [3.516, 9.672, 25.558], [8.965, 3.843, 23.122], [7.284, 6.912, 22.858], [0.096, 2.566, 23.93], [3.276, 1.749, 17.919], [6.134, 8.103, 24.655], [6.983, 5.942, 25.35], [3.921, 4.275, 23.327], [6.449, 4.34, 23.446], [4.664, 4.539, 15.515], [8.849, 9.476, 24.963], [1.26, 8.312, 24.2], [10.356, 6.015, 19.297], [1.9, 2.369, 22.074], [1.87, 8.145, 17.906], [10.368, 2.752, 19.65], [8.11, 7.576, 24.524], [7.529, 3.731, 16.219], [9.257, 2.625, 25.483], [8.921, 6.389, 17.658], [1.584, 2.701, 25.535], [1.685, 6.126, 25.414], [1.239, 0.709, 23.995], [3.524, 4.787, 20.239], [8.055, 7.797, 21.171], [0.601, 4.493, 20.566], [8.703, 5.778, 20.753], [10.346, 9.805, 23.402], [3.988, 7.745, 23.452], [0.346, 0.053, 14.896], [7.468, 4.311, 21.541], [6.272, 0.012, 25.741], [4.96, 5.999, 19.687], [8.784, 9.796, 21.345], [1.977, 6.285, 22.288], [4.238, 1.449, 14.749], [2.506, 8.06, 21.411], [2.123, 0.708, 20.831], [9.899, 4.139, 18.26], [8.021, 4.268, 24.848], [6.23, 4.864, 18.66], [6.552, 0.894, 23.436], [8.491, 2.695, 20.639], [5.523, 1.851, 17.38], [6.782, 2.707, 25.331], [9.413, 6.001, 24.861], [3.938, 0.896, 23.487], [4.14, 5.983, 25.372], [9.929, 9.968, 19.512], [2.814, 1.091, 25.134], [6.181, 2.6, 21.757], [4.609, 8.183, 16.34], [5.107, 9.644, 20.069], [4.958, 3.368, 12.745], [3.872, 0.66, 19.52], [6.265, 9.54, 21.758], [8.355, 0.882, 15.981], [6.961, 0.466, 17.507], [2.901, 5.29, 16.681], [3.696, 3.707, 17.704], [4.165, 8.803, 14.379], [10.172, 3.104, 15.519], [2.654, 7.562, 13.649], [1.862, 1.552, 16.684], [9.823, 1.25, 18.25], [2.003, 2.686, 13.072], [7.506, 7.783, 17.783], [0.481, 4.16, 13.894], [0.347, 8.648, 16.722], [1.379, 9.776, 19.155], [3.705, 3.25, 14.19], [0.789, 8.019, 14.137], [5.844, 5.578, 21.431], [2.999, 6.987, 15.571], [6.744, 0.564, 19.612], [3.924, 6.687, 17.851], [4.889, 10.487, 13.563], [9.851, 5.535, 14.763], [8.408, 9.571, 18.019], [1.517, 7.235, 19.826], [3.242, 9.349, 17.177], [10.448, 1.327, 16.325], [8.849, 8.996, 14.883], [2.158, 4.264, 15.067], [9.183, 4.727, 16.443], [6.357, 7.235, 16.285], [5.78, 3.85, 17.041]]}, "structure_after_r2SCAN": {"cell_angstrom": [10.5, 10.5, 31.0], "elements": "O O O Si O O O Si Si Si O O O O Si O O O O O O O O O O Si Si O O O Si Si O Si O O Si O O O Si Si Si O Si O O Si O O O O O O O O Si O Si O O Si Si O Si O Si Si O Si O O O Hf O O Hf O O Hf O O O Hf O O Hf Hf Hf O O Hf Hf O O O Hf Hf O O O O O O O Hf O Hf Hf Hf O O O O O O O Hf O O Hf O O Hf O Hf O O O Hf Hf O Hf O O O O O O O O Hf Hf O Sn Sn O O O O Sn Sn O O O Sn O O O Sn Sn O O Sn O O O O O Sn O O O O Sn O O Sn O Sn", "tags": "100111011010110110000010100110101110001000001010011100100010110000110111221221111112122221112211212222122111121212221111221121111111212112222121111111111111111111111111111111111111", "positions_angstrom": [[8.347, 0.493, 13.092], [8.244, 7.063, 5.259], [1.873, 1.411, 7.078], [2.471, 5.145, 11.367], [7.51, 2.881, 12.242], [2.34, 6.269, 10.241], [1.326, 9.439, 7.347], [6.853, 6.457, 10.771], [9.901, 2.629, 9.697], [7.905, 9.722, 8.555], [10.119, 2.312, 12.677], [9.821, 8.393, 6.537], [7.856, 7.632, 11.355], [0.997, 4.838, 12.0], [4.308, 3.884, 6.468], [4.343, 7.526, 19.95], [5.761, 3.284, 10.157], [9.495, 9.501, 8.884], [7.973, 9.884, 5.344], [5.726, 4.216, 5.744], [7.394, 2.097, 5.612], [3.8, 10.243, 7.573], [3.788, 0.28, 11.933], [7.485, 3.846, 7.661], [7.364, 5.896, 9.356], [7.238, 3.66, 6.048], [0.405, 1.994, 6.828], [0.849, 2.565, 10.445], [6.506, 10.055, 14.991], [1.698, 5.361, 7.814], [8.069, 10.18, 14.474], [2.68, 9.256, 8.195], [3.276, 3.959, 10.574], [2.557, 9.912, 11.326], [8.95, 1.582, 10.553], [7.784, 0.582, 7.674], [1.443, 4.853, 6.284], [3.001, 4.612, 5.773], [6.525, 5.238, 11.767], [8.394, 4.509, 5.269], [8.338, 4.94, 8.519], [3.43, 1.327, 7.468], [1.965, 6.646, 8.754], [0.536, 7.417, 8.81], [6.658, 8.756, 11.093], [4.382, 4.26, 8.071], [9.26, 4.118, 9.601], [0.031, 8.687, 7.94], [7.431, 8.528, 7.516], [2.486, 9.758, 9.723], [2.569, 8.451, 11.941], [6.288, 9.594, 12.386], [0.649, 3.451, 6.191], [0.347, 5.81, 5.48], [7.022, 9.773, 9.886], [4.195, 2.248, 6.38], [9.213, 5.822, 5.796], [9.158, 5.789, 7.422], [6.19, 3.657, 11.685], [9.852, 1.128, 5.948], [3.312, 5.705, 12.667], [1.052, 1.844, 11.875], [8.248, 0.815, 6.12], [3.086, 7.684, 8.135], [8.273, 8.459, 6.101], [10.147, 2.132, 8.223], [0.02, 8.707, 14.901], [4.291, 3.364, 9.444], [3.798, 1.894, 8.94], [8.634, 1.761, 12.138], [1.206, 0.271, 11.728], [5.616, 7.552, 10.612], [9.453, 0.639, 23.132], [5.53, 9.476, 23.833], [6.892, 7.23, 19.342], [4.256, 2.333, 25.031], [5.729, 5.796, 23.52], [0.152, 0.679, 20.419], [9.788, 7.449, 22.621], [2.524, 3.939, 21.322], [1.337, 5.749, 17.346], [9.695, 7.61, 19.38], [5.85, 9.018, 17.671], [3.149, 7.359, 24.777], [1.204, 9.114, 21.448], [1.361, 4.009, 23.338], [5.623, 2.263, 23.49], [8.083, 0.596, 24.669], [0.691, 6.005, 23.32], [3.629, 9.514, 21.192], [2.027, 1.896, 19.042], [7.603, 0.666, 21.099], [2.909, 4.012, 24.64], [3.71, 9.314, 25.226], [9.155, 3.486, 22.787], [7.482, 6.549, 22.532], [0.29, 2.207, 23.597], [3.406, 1.382, 17.593], [6.328, 7.745, 24.322], [7.178, 5.584, 25.018], [4.115, 3.916, 22.995], [6.643, 3.982, 23.114], [4.74, 4.383, 15.295], [9.043, 9.117, 24.631], [1.454, 7.954, 23.868], [10.504, 5.694, 19.007], [1.992, 2.035, 21.763], [1.964, 7.862, 17.588], [10.525, 2.424, 19.36], [8.304, 7.218, 24.192], [7.56, 3.391, 15.9], [9.452, 2.266, 25.15], [9.021, 6.062, 17.388], [1.778, 2.342, 25.203], [1.879, 5.768, 25.082], [1.433, 0.35, 23.662], [3.704, 4.453, 19.925], [8.226, 7.448, 20.852], [0.78, 4.174, 20.255], [8.872, 5.44, 20.451], [10.54, 9.446, 23.069], [4.182, 7.386, 23.119], [0.428, -0.24, 14.617], [7.642, 3.961, 21.223], [6.466, -0.347, 25.408], [5.144, 5.679, 19.412], [8.924, 9.445, 20.996], [2.174, 5.922, 21.97], [4.312, 1.336, 14.698], [2.677, 7.713, 21.11], [2.251, 0.362, 20.509], [9.981, 3.83, 18.008], [8.215, 3.91, 24.516], [6.381, 4.543, 18.348], [6.746, 0.535, 23.104], [8.639, 2.358, 20.321], [5.635, 1.545, 17.171], [6.976, 2.349, 24.999], [9.608, 5.642, 24.528], [4.132, 0.537, 23.155], [4.334, 5.624, 25.04], [10.052, 9.654, 19.171], [3.008, 0.732, 24.801], [6.347, 2.252, 21.436], [4.728, 7.916, 16.179], [5.24, 9.35, 19.805], [5.011, 3.166, 12.617], [4.014, 0.365, 19.241], [6.399, 9.198, 21.48], [8.506, 0.663, 15.762], [7.032, 0.138, 17.198], [3.02, 5.033, 16.49], [3.788, 3.359, 17.396], [4.26, 8.595, 14.26], [10.305, 2.878, 15.336], [2.698, 7.399, 13.551], [1.98, 1.267, 16.35], [9.978, 0.94, 17.966], [2.042, 2.553, 12.938], [7.643, 7.461, 17.494], [0.515, 4.034, 13.745], [0.391, 8.402, 16.484], [1.503, 9.476, 18.853], [3.726, 3.094, 14.018], [0.786, 7.686, 13.944], [6.016, 5.231, 21.143], [2.994, 6.837, 15.485], [6.893, 0.233, 19.32], [4.085, 6.393, 17.628], [4.891, 10.344, 13.532], [9.762, 5.292, 14.56], [8.49, 9.259, 17.69], [1.68, 6.94, 19.523], [3.354, 9.122, 16.966], [10.572, 1.06, 16.04], [8.871, 8.768, 14.641], [2.206, 4.129, 14.884], [9.185, 4.394, 16.218], [6.459, 6.963, 16.015], [5.838, 3.529, 16.76]]}, "run_times": ["melt and quench of 2 cells with the learned potential PET-MAD, 64 runs (180 atoms): 2,368 to 6,278 s each on 4 vCPUs (AMD EPYC, Intel Xeon).", "r²SCAN relaxation, 126 runs (180 atoms): 95 to 953 s each on 16 vCPUs (AMD EPYC, Intel Xeon).", "HSE06 single point, 4 runs (180 atoms): 495 to 912 s each on 16 vCPUs (AMD EPYC, Intel Xeon)."]}